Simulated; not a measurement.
{"formula": "SrAlH5", "space_group": "Pbcm", "property": "phonon spectrum", "method": {"name": "harmonic phonons by finite displacements in r²SCAN", "program": "The DFT code for the forces and phonopy 4.13 for the interpolation, with our own scripts for the force constants and sums", "known_error": "In our tests of r²SCAN on insulators without moments, the highest optical frequency at Γ, without any longitudinal shift, was typically 1.3% from the measured one (91 crystals) and the entropy at 298 K 1.2% (62), with nine in ten within about 6 and 4%, but one soft polar mode was 30% too low."}, "notes": ["The force constants are from frozen waves at 10 distinct wavevectors, on a superlattice that is at least 13 Å across.", "The LO–TO splitting is from Born charges and ε∞ found by perturbation theory with r²SCAN.", "The optical frequencies at Γ are without the shift of the longitudinal modes.", "The sums over the modes are given whether or not the crystal survives to each temperature, and leave out anharmonicity and thermal expansion.", "An instability between the calculated wavevectors could be missed, as could a weak one to a uniform strain.", "The Debye temperature is that of a Debye spectrum with the same mean frequency, and can lie far from the usual one, which rests on the sound waves.", "The dispersion's lines are in the reciprocal axes of the conventional cell, and run from Γ up to the wave that doubles the primitive cell. A point with * is interpolated, which is least sure for the lowest branches, and can make a real mode imaginary. At ζ = 0 the longitudinal modes have their shift for that direction.", "Wavevectors q are in the reciprocal axes of the conventional cell.", "The remaining notes are on the crystal's structure and ground state.", "A real form can lie above another if it is made at high pressure or temperature. DFT can also misrank two forms, as r²SCAN puts rutile above anatase, and hcp Co above bcc.", "The gap in r²SCAN is typically 20 to 30% too narrow, by our tests."], "values": {"has_imaginary_modes": false, "highest_frequency_cm-1": 1821, "optical_frequencies_at_gamma_cm-1": [68, 69, 82, 88, 98, 103, 107, 113, 138, 161, 162, 181, 186, 189, 198, 241, 242, 261, 266, 297, 310, 438, 445, 456, 483, 514, 517, 578, 596, 603, 622, 636, 693, 708, 713, 714, 716, 723, 742, 802, 808, 814, 817, 857, 868, 875, 888, 892, 974, 992, 1009, 1033, 1037, 1040, 1043, 1054, 1060, 1063, 1067, 1073, 1074, 1238, 1252, 1294, 1320, 1335, 1383, 1460, 1461, 1468, 1468, 1501, 1504, 1589, 1600, 1616, 1637, 1778, 1782, 1784, 1799], "highest_longitudinal_frequency_at_gamma_cm-1": 1821, "frequencies_at_zone_boundary_cm-1": {"q = (0, 1/2, 0)": [42, 42, 43, 43, 83, 83, 96, 96, 98, 98, 113, 113, 162, 162, 183, 183, 205, 205, 252, 252, 264, 264, 304, 304, 444, 444, 459, 459, 524, 524, 591, 591, 622, 622, 697, 697, 710, 710, 716, 716, 735, 735, 813, 813, 822, 822, 863, 863, 881, 881, 980, 980, 1027, 1027, 1035, 1035, 1039, 1039, 1065, 1065, 1069, 1069, 1072, 1072, 1246, 1246, 1305, 1305, 1367, 1367, 1464, 1464, 1474, 1474, 1503, 1503, 1606, 1606, 1632, 1632, 1783, 1783, 1799, 1799], "q = (1/2, 0, 0)": [59, 82, 84, 87, 92, 96, 97, 98, 103, 108, 122, 145, 155, 162, 210, 220, 220, 230, 235, 249, 258, 262, 309, 309, 401, 448, 452, 455, 478, 495, 518, 521, 528, 535, 681, 707, 712, 726, 726, 743, 805, 809, 814, 814, 817, 842, 862, 863, 891, 947, 950, 977, 987, 999, 1011, 1015, 1036, 1040, 1045, 1048, 1074, 1080, 1110, 1128, 1243, 1250, 1291, 1323, 1335, 1429, 1436, 1464, 1468, 1483, 1502, 1506, 1594, 1596, 1598, 1605, 1779, 1783, 1807, 1819], "q = (1/2, 0, 1/2)": [72, 72, 82, 82, 90, 90, 104, 104, 108, 108, 109, 109, 215, 215, 216, 216, 239, 239, 244, 244, 273, 273, 278, 278, 459, 459, 481, 481, 550, 550, 576, 576, 628, 628, 652, 652, 734, 734, 742, 742, 779, 779, 794, 794, 849, 849, 859, 859, 955, 955, 970, 970, 981, 981, 987, 987, 1038, 1038, 1041, 1041, 1105, 1105, 1109, 1109, 1265, 1265, 1284, 1284, 1371, 1371, 1384, 1384, 1535, 1535, 1541, 1541, 1576, 1576, 1579, 1579, 1788, 1788, 1794, 1794], "q = (1/2, 1/2, 0)": [73, 73, 83, 83, 95, 95, 98, 98, 99, 99, 140, 140, 159, 159, 216, 216, 222, 222, 243, 243, 259, 259, 309, 309, 420, 420, 471, 471, 487, 487, 510, 510, 527, 527, 694, 694, 721, 721, 733, 733, 808, 808, 811, 811, 828, 828, 863, 863, 928, 928, 959, 959, 985, 985, 1028, 1028, 1031, 1031, 1046, 1046, 1077, 1077, 1120, 1120, 1246, 1246, 1300, 1300, 1378, 1378, 1466, 1466, 1471, 1471, 1505, 1505, 1595, 1595, 1603, 1603, 1781, 1781, 1813, 1813], "q = (1/2, 1/2, 1/2)": [74, 74, 74, 74, 99, 99, 99, 99, 108, 108, 108, 108, 216, 216, 216, 216, 241, 241, 241, 241, 276, 276, 276, 276, 468, 468, 468, 468, 565, 565, 565, 565, 640, 640, 640, 640, 737, 737, 737, 737, 788, 788, 788, 788, 854, 854, 854, 854, 962, 962, 962, 962, 984, 984, 984, 984, 1040, 1040, 1040, 1040, 1107, 1107, 1107, 1107, 1274, 1274, 1274, 1274, 1378, 1378, 1378, 1378, 1538, 1538, 1538, 1538, 1578, 1578, 1578, 1578, 1791, 1791, 1791, 1791], "q = (0, 0, 1/2)": [80, 80, 85, 85, 95, 95, 100, 100, 115, 115, 133, 133, 190, 190, 195, 195, 234, 234, 239, 239, 267, 267, 269, 269, 531, 531, 546, 546, 607, 607, 626, 626, 631, 631, 639, 639, 652, 652, 667, 667, 787, 787, 806, 806, 841, 841, 849, 849, 964, 964, 966, 966, 995, 995, 996, 996, 1048, 1048, 1050, 1050, 1095, 1095, 1098, 1098, 1281, 1281, 1293, 1293, 1379, 1379, 1379, 1379, 1532, 1532, 1554, 1554, 1584, 1584, 1599, 1599, 1778, 1778, 1783, 1783], "q = (0, 1/2, 1/2)": [84, 84, 84, 84, 98, 98, 98, 98, 123, 123, 123, 123, 192, 192, 192, 192, 237, 237, 237, 237, 268, 268, 268, 268, 538, 538, 538, 538, 615, 615, 615, 615, 634, 634, 634, 634, 662, 662, 662, 662, 797, 797, 797, 797, 844, 844, 844, 844, 965, 965, 965, 965, 997, 997, 997, 997, 1049, 1049, 1049, 1049, 1097, 1097, 1097, 1097, 1287, 1287, 1287, 1287, 1379, 1379, 1379, 1379, 1541, 1541, 1541, 1541, 1594, 1594, 1594, 1594, 1781, 1781, 1781, 1781]}, "dispersion_cm-1": {"(ζ, 0, 0)": {"ζ = 0": [0, 0, 0, 68, 69, 82, 88, 98, 103, 107, 113, 138, 161, 162, 186, 189, 198, 228, 241, 242, 261, 266, 298, 310, 438, 445, 456, 483, 514, 517, 578, 596, 603, 623, 636, 693, 708, 713, 714, 716, 723, 768, 802, 808, 817, 857, 868, 875, 888, 892, 935, 974, 992, 1009, 1033, 1037, 1040, 1043, 1054, 1060, 1067, 1071, 1074, 1125, 1238, 1252, 1294, 1320, 1335, 1420, 1460, 1461, 1468, 1468, 1501, 1504, 1589, 1600, 1616, 1637, 1778, 1782, 1799, 1821], "ζ = 1/4*": [35, 57, 78, 79, 82, 88, 88, 100, 104, 105, 115, 139, 163, 165, 198, 200, 216, 226, 237, 247, 259, 265, 300, 311, 416, 439, 465, 482, 503, 516, 531, 532, 549, 570, 686, 690, 708, 719, 722, 749, 790, 801, 802, 807, 816, 849, 862, 867, 876, 922, 942, 976, 996, 1008, 1011, 1024, 1034, 1042, 1052, 1053, 1066, 1076, 1100, 1126, 1241, 1251, 1291, 1328, 1331, 1426, 1444, 1462, 1467, 1481, 1502, 1506, 1593, 1593, 1608, 1622, 1778, 1788, 1798, 1821], "ζ = 1/2": [59, 82, 84, 87, 92, 96, 97, 98, 103, 108, 122, 145, 155, 162, 210, 220, 220, 230, 235, 249, 258, 262, 309, 309, 401, 448, 452, 455, 478, 495, 518, 521, 528, 535, 681, 707, 712, 726, 726, 743, 805, 809, 814, 814, 817, 842, 862, 863, 891, 947, 950, 977, 987, 999, 1011, 1015, 1036, 1040, 1045, 1048, 1074, 1080, 1110, 1128, 1243, 1250, 1291, 1323, 1335, 1429, 1436, 1464, 1468, 1483, 1502, 1506, 1594, 1596, 1598, 1605, 1779, 1783, 1807, 1819]}, "(0, ζ, 0)": {"ζ = 0": [0, 0, 0, 68, 69, 83, 88, 98, 103, 107, 113, 138, 161, 162, 181, 186, 198, 207, 241, 260, 261, 266, 297, 310, 438, 445, 456, 483, 514, 517, 578, 603, 622, 624, 693, 708, 713, 713, 714, 716, 723, 742, 808, 814, 817, 832, 857, 868, 875, 888, 974, 992, 1009, 1033, 1037, 1037, 1040, 1043, 1060, 1063, 1067, 1070, 1073, 1074, 1238, 1252, 1294, 1332, 1335, 1383, 1461, 1468, 1468, 1479, 1501, 1504, 1600, 1616, 1624, 1637, 1782, 1784, 1799, 1799], "ζ = 1/4*": [22, 22, 43, 60, 60, 88, 92, 96, 102, 109, 109, 127, 161, 162, 181, 185, 201, 207, 245, 258, 262, 265, 299, 308, 440, 446, 454, 473, 520, 521, 582, 600, 622, 623, 693, 707, 711, 711, 712, 718, 728, 741, 809, 816, 817, 829, 859, 867, 877, 886, 976, 987, 1016, 1034, 1036, 1038, 1038, 1039, 1063, 1064, 1066, 1070, 1073, 1073, 1240, 1250, 1297, 1318, 1351, 1379, 1462, 1467, 1470, 1478, 1501, 1504, 1602, 1612, 1628, 1636, 1782, 1784, 1799, 1799], "ζ = 1/2": [42, 42, 43, 43, 83, 83, 96, 96, 98, 98, 113, 113, 162, 162, 183, 183, 205, 205, 252, 252, 264, 264, 304, 304, 444, 444, 459, 459, 524, 524, 591, 591, 622, 622, 697, 697, 710, 710, 716, 716, 735, 735, 813, 813, 822, 822, 863, 863, 881, 881, 980, 980, 1027, 1027, 1035, 1035, 1039, 1039, 1065, 1065, 1069, 1069, 1072, 1072, 1246, 1246, 1305, 1305, 1367, 1367, 1464, 1464, 1474, 1474, 1503, 1503, 1606, 1606, 1632, 1632, 1783, 1783, 1799, 1799]}, "(0, 0, ζ)": {"ζ = 0": [0, 0, 0, 68, 69, 82, 88, 98, 103, 107, 113, 138, 162, 181, 186, 189, 190, 198, 241, 242, 261, 266, 297, 310, 438, 445, 483, 507, 514, 517, 578, 596, 603, 622, 636, 693, 708, 713, 714, 723, 742, 789, 802, 814, 817, 857, 868, 875, 888, 892, 956, 974, 992, 1033, 1037, 1040, 1043, 1054, 1060, 1063, 1067, 1073, 1074, 1081, 1243, 1252, 1294, 1320, 1335, 1383, 1460, 1461, 1468, 1501, 1504, 1539, 1589, 1600, 1616, 1637, 1778, 1782, 1784, 1799], "ζ = 1/4*": [47, 52, 74, 84, 85, 89, 95, 101, 105, 108, 116, 141, 185, 189, 191, 195, 199, 201, 238, 244, 269, 273, 282, 291, 498, 504, 522, 536, 539, 542, 596, 600, 610, 630, 630, 655, 680, 691, 707, 720, 750, 791, 811, 818, 840, 848, 867, 868, 883, 923, 964, 980, 997, 1012, 1020, 1021, 1042, 1047, 1058, 1058, 1084, 1085, 1088, 1088, 1262, 1277, 1291, 1304, 1338, 1367, 1429, 1434, 1497, 1524, 1530, 1545, 1587, 1589, 1606, 1624, 1778, 1780, 1782, 1791], "ζ = 1/2": [80, 80, 85, 85, 95, 95, 100, 100, 115, 115, 133, 133, 190, 190, 195, 195, 234, 234, 239, 239, 267, 267, 269, 269, 531, 531, 546, 546, 607, 607, 626, 626, 631, 631, 639, 639, 652, 652, 667, 667, 787, 787, 806, 806, 841, 841, 849, 849, 964, 964, 966, 966, 995, 995, 996, 996, 1048, 1048, 1050, 1050, 1095, 1095, 1098, 1098, 1281, 1281, 1293, 1293, 1379, 1379, 1379, 1379, 1532, 1532, 1554, 1554, 1584, 1584, 1599, 1599, 1778, 1778, 1783, 1783]}}, "density_of_states": {"bin_width_cm-1": 100, "percent_of_modes": [9, 9, 11, 1, 4, 7, 4, 7, 8, 7, 10, 2, 4, 3, 3, 7, 1, 4, 1]}, "mean_frequency_cm-1": 794, "mean_frequency_by_element_cm-1": {"Sr": 107, "Al": 299, "H": 1031}, "debye_temperature_of_the_mean_frequency_K": 1523, "widest_gap_cm-1": 141, "branch_groups": [{"branches": 12, "range_cm-1": [0, 145], "kinetic_energy_percent": {"Sr": 92}}, {"branches": 12, "range_cm-1": [155, 312], "kinetic_energy_percent": {"Al": 83}}, {"branches": 40, "range_cm-1": [401, 1128], "kinetic_energy_percent": {"H": 97}}, {"branches": 12, "range_cm-1": [1238, 1554], "kinetic_energy_percent": {"H": 99}}, {"branches": 4, "range_cm-1": [1576, 1637], "kinetic_energy_percent": {"H": 98}}, {"branches": 4, "range_cm-1": [1778, 1821], "kinetic_energy_percent": {"H": 98}}], "zero_point_energy_meV_per_atom": 147.7, "vibrational_free_energy_meV_per_atom": {"50 K": 148, "100 K": 146, "200 K": 140, "298 K": 131, "600 K": 78, "1000 K": -34}, "vibrational_entropy_J_per_K_mol_atoms": {"50 K": 1.1, "100 K": 3.5, "200 K": 7.8, "298 K": 11.5, "600 K": 21.6, "1000 K": 31.9}, "isochoric_heat_capacity_J_per_K_mol_atoms": {"50 K": 2.3, "100 K": 4.7, "200 K": 8.0, "298 K": 11.0, "600 K": 17.9, "1000 K": 21.7}, "isochoric_specific_heat_at_298_K_J_per_g_K": 0.646, "mean_on_site_force_constant_N_per_m": {"Sr": 77, "Al": 243, "H": 73}, "rms_displacement_along_one_axis_at_298_K_Å": {"Sr": 0.105, "Al": 0.093, "H": 0.162}, "rms_displacement_along_one_axis_at_0_K_Å": {"Sr": 0.046, "Al": 0.054, "H": 0.142}, "rms_displacement_by_axis_at_298_K_Å": {"Sr": {"a": 0.11, "b": 0.098, "c": 0.106}, "Al": {"a": 0.101, "b": 0.083, "c": 0.093}, "H": {"a": 0.164, "b": 0.156, "c": 0.165}}}, "structure": {"cell": {"a": 4.633, "b": 12.482, "c": 5.023}, "sites": [["Sr", "4d", 0.2227, 0.0966, 0.25], ["Al", "4d", 0.2212, 0.8358, 0.25], ["H", "4c", 0.9527, 0.25, 0], ["H", "4d", 0.0993, 0.4077, 0.25], ["H", "4d", 0.4871, 0.2617, 0.25], ["H", "8e", 0.3185, 0.5785, 0.5022]], "relaxed_in": "r²SCAN", "starting_structure": "a measured one, of the deuterated compound, from the Crystallography Open Database"}, "ground_state": {"method": "r²SCAN", "program": "dft", "energy_above_hull_meV_per_atom": 8, "magnetic_order": "none"}, "notes_on_the_results": {"notes": ["The zone's boundary is listed only where a wave doubles the cell. The softest mode there has 76% of its kinetic energy on Sr and 20% on Al, and moves the atoms mostly along a.", "The remaining notes are on the crystal's structure and ground state.", "The crystal lies 8 meV per atom above another structure of this formula, one from the Materials Project in space group P2_12_12_1."]}, "run_times": {"this_property": ["r²SCAN single point (28 atoms, 64 k-points): 20 s on 4 vCPUs (AMD EPYC).", "r²SCAN single point, 151 runs: from 7 s (28 atoms, 64 k-points) to 33 s (112 atoms, 16 k-points) on 16 vCPUs, summing to 45 min.", "r²SCAN DFPT permittivity and Born charges with their ground state (28 atoms, 32 k-points, further k-points of its own for the field's response): 14 s on 16 vCPUs (AMD EPYC).", "phonopy, phonon spectrum and thermal properties from given force constants (28 atoms): 8 s on 4 vCPUs (AMD EPYC).", "phonopy, phonon density of states from given force constants (28 atoms): 3 s on 4 vCPUs (AMD EPYC).", "phonopy, phonon dispersion from given force constants (28 atoms): 2 s on 4 vCPUs (AMD EPYC).", "Together these used 12 vCPU-hours."]}}